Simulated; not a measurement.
{"fragment": "cyclo[CH2CH2CH2CH2CH2CH2CH2CH]", "formula": "C8H15", "face": "Ir(100)", "about": "Part of a network of reactions for the thermal atomic layer deposition of Ir on itself. The slab was cut from the crystal at rev-vdW-DF2's lattice (a = 3.859 Å), and is 7.7 Å thick, with its lowest 60% of atoms held. In rev-vdW-DF2 its surface energy is 22% above that of the lowest face that was tried, (111). In rev-vdW-DF2's tests of this slab with Cl, CO and an adatom, a finer k-mesh than the energies' moved an energy of adsorption by up to 0.009 eV (0.5%), a wider cell (where the site was the same) by 0.02 eV (0.9%), and more held layers by 0.06 eV (3.3%), where the percentages are of those energies' mean size. This face is as it was cut. A real clean Ir(100) takes on a denser, nearly hexagonal top layer, which many adsorbates undo, and which wasn't calculated.", "method": "Plane-wave PAW DFT. rev-vdW-DF2 made the structures and vibrations, from starts that learned potentials proposed, and r²SCAN+rVV10, optB88-vdW and RPBE are single points on those structures. optB88-vdW is close kin to rev-vdW-DF2, so their agreement shows little, and RPBE has no dispersion, so it binds large fragments too weakly. A star marks what is adsorbed. Each fragment is alone in its cell on a clean face, where a film that grows is crowded and rough. Energies are electronic, with no zero-point energy unless they say so. The slab is Ir80, with its lowest 48 atoms held, in a cell of 1.19 nm² by 27.5 Å, with a dipole correction. Its k-mesh is 2×2 shifted for structures and 3×3 shifted for energies, which are extrapolated from a Gaussian smearing of 0.2 eV. Each energy had a search for lower electronic states. rev-vdW-DF2's also tested for a magnet, and the other methods have spin only where it found one. Free molecules and solids were relaxed in rev-vdW-DF2 too, in cells and meshes of their own, and each method has one cutoff for them and the slab. Atoms count as bonded within 1.22 times the sum of their covalent radii plus 0.1 Å, and hollows of different stacking aren't told apart. Wavenumbers are with the slab held still, so by the reduced mass the stretch of a bond to one of its atoms is too low, by up to about half where that atom is much the lighter.", "search": "The learned potential PET-MAD relaxed 112 starts, which were made by docking it at random sites. It then tried 96 changes to the lowest. Another learned potential relaxed 144 more starts. DFT relaxed 5 of the proposed structures.", "known_errors": ["Against 9 binding energies of H, O and small molecules on Ru, Rh and Ir, derived from measurements, the mean absolute error was 0.33 eV (29% of the mean size) in rev-vdW-DF2, 0.49 (43%) in r²SCAN+rVV10, 0.33 (29%) in optB88-vdW and 0.29 (25%) in RPBE. In rev-vdW-DF2, all of them were too strong. RPBE's error is mostly that of NH₃ and two alkanes, which it binds too weakly or not at all. In rev-vdW-DF2, 7 differences between them of over 0.2 eV (0.61 on average) were 25% off, and 100% had the right sign. So rev-vdW-DF2 missed our pass mark (0.2 eV and 25%, with differences under 50% off and 85% right in sign). Trends between faces are barely tested. No measured case had a halogen, a precursor or a large ligand, or was on Mo or a compound.", "A random 75 early fragments were searched again, about three times as hard and from another seed. In rev-vdW-DF2 that found a state over 0.1 eV lower (3% of a mean formation energy) in 6 of them, by at most 0.8 eV. The larger ones among them had had about 50 to 65 starts on PET-MAD, where later ones have 112."], "first_starts_that_became_something_else_on_PET-MAD": {"cyclo[CH2CH2CH2CH2CH2CH2CHCH]* + H*": 5}, "formation_energy_eV": {"reaction": "8 CH4(g) → cyclo[CH2CH2CH2CH2CH2CH2CH2CH]* + 8.5 H2(g)", "rev-vdW-DF2": 4.92, "r²SCAN+rVV10": 5.43, "optB88-vdW": 4.87, "RPBE": 7.48, "range": "2.61 eV, 46% of their mean size (0.56 eV without RPBE)", "signs": "agree"}, "in_rev-vdW-DF2": {"bonded": "C to 1 Ir; H to 1 Ir", "bonds_to_the_slab_Å": {"C1–Ir(s)": [2.14], "H5–Ir(s)": [1.93]}, "own_bonds_Å": {"C1–C3": 1.52, "C3–H5": 1.17, "C3–C6": 1.53, "C6–C9": 1.54, "C9–C12": 1.54, "C12–C15": 1.54, "C15–C18": 1.53, "C1–C21": 1.53, "C18–C21": 1.54}, "bader_charge_e": 0.05, "bader_charges_e": {"C1": -0.1, "C3": 0.02, "C6": 0.05, "C9": 0.04, "C12": 0.04, "C15": 0.05, "C18": 0.04, "C21": 0.04}, "work_function_eV": {"clean": 5.81, "with_it": 4.89}, "d_band_centre_of_the_bonded_atoms_when_clean_eV": -2.02, "largest_move_of_a_slab_atom_Å": 0.07, "wavenumbers_cm-1": "28 45 46 84 123 162 171 242 251 284 336 356 406 465 498 572 719 729 776 796 802 835 880 934 943 968 976 1022 1051 1068 1084 1088 1114 1129 1168 1203 1215 1227 1261 1265 1275 1293 1308 1321 1326 1335 1343 1350 1385 1422 1427 1431 1444 1452 2176 2825 2856 2888 2912 2913 2922 2929 2935 2946 2946 2958 2958 2965 2968", "poses_and_their_eV_above_it_on_the_structures_mesh": [["C to 1 Ir; H to 1 Ir", 0.0], ["C to 1 Ir", 0.02], ["C to 1 Ir; H to 1 Ir", 0.03]], "structure_Å": "C1 0.00 0.00 2.20; H2 -1.04 0.35 2.31; C3 0.10 -1.42 2.74; H4 1.08 -1.59 3.22; H5 0.13 -2.22 1.90; C6 -1.08 -1.87 3.60; H7 -2.00 -1.75 3.00; H8 -0.98 -2.96 3.78; C9 -1.26 -1.16 4.95; H10 -2.09 -1.68 5.46; H11 -0.37 -1.33 5.59; C12 -1.59 0.34 4.89; H13 -2.11 0.56 3.95; H14 -2.32 0.58 5.68; C15 -0.40 1.30 5.09; H16 -0.71 2.32 4.78; H17 -0.19 1.37 6.17; C18 0.93 0.95 4.41; H19 1.69 1.67 4.76; H20 1.27 -0.04 4.76; C21 0.95 0.99 2.88; H22 0.71 2.01 2.53; H23 1.99 0.79 2.54; Ir(s) 0.14 0.08 0.07; Ir(s) 0.14 -2.67 0.03"}, "run_times": ["a search for a fragment's poses with the learned potential PET-MAD (103 atoms): 1,154 s on 16 vCPUs (Intel Xeon).", "relaxations with a learned potential, and not DFT (103 atoms): 16 s on one shared H100.", "rev-vdW-DF2 relaxation of a slab, 6 runs (80 to 103 atoms): 58 to 1,527 s each on 16 vCPUs (AMD EPYC, Intel Xeon).", "rev-vdW-DF2 single point on a slab, with a search for lower electronic states, 3 runs (80 to 103 atoms): 70 to 650 s each on 16 vCPUs (AMD EPYC, Intel Xeon).", "r²SCAN+rVV10 single point on a slab, with a search for lower electronic states, 2 runs (80 to 103 atoms): 261 to 708 s each on 16 vCPUs (AMD EPYC, Intel Xeon).", "optB88-vdW single point on a slab, with a search for lower electronic states, 2 runs (80 to 103 atoms): 65 to 154 s each on 16 vCPUs (AMD EPYC, Intel Xeon).", "RPBE single point on a slab, with a search for lower electronic states, 2 runs (80 to 103 atoms): 49 to 87 s each on 16 vCPUs (AMD EPYC, Intel Xeon).", "rev-vdW-DF2 force constants of an adsorbate by finite differences in the DFT code, 4 runs (103 atoms): 896 to 1,601 s each on 16 vCPUs (AMD EPYC, Intel Xeon)."]}